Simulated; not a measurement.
{"series": "HCl* → Cl* + H* on CsCl-type RuSi(110)", "what_changes": "the layer that covers the face", "about": "These values are gathered from the members' own records, and the series may have further members that aren't given here. A pair of members is compared in the methods that have both. The methods disagree on it if two put it in opposite orders, each by more than any stated margin, and it's otherwise too close to tell if one is within that margin. Signs are counted likewise. A percentage is null where the mean size is within the margin. Agreement between methods doesn't show that they're right.", "quantities": [{"quantity": "the top above the free molecule, in eV", "methods_and_checks": ["Plane-wave PAW DFT. rev-vdW-DF2 made the structures and vibrations, from starts that learned potentials proposed, and r²SCAN+rVV10, optB88-vdW and RPBE are single points on those structures. optB88-vdW is close kin to rev-vdW-DF2, so their agreement shows little. RPBE has no dispersion, so it binds large fragments too weakly, to the slab and to each other. A star marks what is adsorbed. Energies are electronic, with no zero-point energy unless they say so. PET-MAD ran with D3 dispersion. A covered cell keeps its whole layer, and no barrier to getting through that is counted. Against 15 barriers of small molecules on Ru, Rh, Ir and NiAl, derived from measurements (three are those of functionals that match molecular beams, one of them RPBE), the mean absolute error was 0.41 eV (46% of the mean size) in rev-vdW-DF2, 0.50 (55%) in r²SCAN+rVV10, 0.35 (39%) in optB88-vdW and 0.16 (18%) in RPBE. On average rev-vdW-DF2 put the 7 from the gas 0.56 eV (77%) too low, the 5 splittings on the surface 0.29 eV (31%) too low and the 3 recombinations 0.28 eV (22%) too high. In rev-vdW-DF2, 29 differences between them of over 0.2 eV (0.87 on average) were 58% off, and 86% had the right sign. So rev-vdW-DF2 missed our pass mark (0.2 eV and 25%, with differences under 50% off and 85% right in sign). RPBE met it. Trends between faces are barely tested. No measured case had a halogen, a precursor or a large ligand, or was on Mo or a silicide. That check is of clean faces. Among spectators only two values were checked, water's binding among O on Ru and CO's barrier to burning among O on Rh (with 0.44 of a layer, against the measured 0.5), and the mean absolute error was 0.18 eV (20% of the mean size) in rev-vdW-DF2, 0.33 (37%) in r²SCAN+rVV10, 0.18 (21%) in optB88-vdW and 0.27 (30%) in RPBE. These are too few for a pass."], "members": [{"member": "none", "rev-vdW-DF2": -0.19, "r²SCAN+rVV10": -0.2, "optB88-vdW": -0.17, "RPBE": 0.33}, {"member": "Cl*, 3 in the cell, or 3.1 a nm²", "note": "Its own record lists doubts.", "rev-vdW-DF2": -0.19, "r²SCAN+rVV10": -0.23, "optB88-vdW": -0.17, "RPBE": 0.35}, {"member": "P*, 6 in the cell, or 6.2 a nm²", "note": "Its own record lists doubts.", "rev-vdW-DF2": -0.01, "r²SCAN+rVV10": 0.06, "optB88-vdW": -0.06, "RPBE": 0.54}, {"member": "Cl*, 8 in the cell, or 8.2 a nm²", "note": "Its own record lists doubts. ", "r²SCAN+rVV10": 0.45, "optB88-vdW": 0.28, "RPBE": 1.17}]}]}